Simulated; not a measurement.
{"formula": "Cs2LiCuF6", "space_group": "P-3m1", "property": "Bader charges", "method": {"name": "r²SCAN, with Bader's analysis of the density", "program": "our DFT code", "known_error": "In our tests on over 100 crystals, our DFT code's and VASP's mean charges of an element differed by 0.01 e in the median, and by about 0.3 e at most, in perchlorates, where our DFT code's match a calculation with all the electrons."}, "notes": ["A Bader charge is not an oxidation state: in a salt it's usually smaller, and in an alloy it also counts how the atoms share the space.", "Our own script averages the atoms' charges, and gives any maximum of the density on a bond between two like atoms of a non-metal or metalloid to those atoms.", "The remaining notes are on the crystal's structure and ground state.", "r²SCAN can choose the wrong magnetic order, or give one to a crystal that really has none."], "caution": "The crystal's structure or ground state is in some doubt; see the notes after the results.", "structure": {"cell": {"a": 6.209, "c": 5.007}, "sites": [["Cs", "2d", "1/3", "2/3", 0.2352], ["Li", "1a", 0, 0, 0], ["Cu", "1b", 0, 0, 0.5], ["F", "6i", 0.1393, 0.8607, 0.7321]], "relaxed_in": "r²SCAN", "starting_structure": "a calculated one, made by putting other elements into a structure from the Materials Project or the Crystallography Open Database and relaxing it with the learned potential PET-OMat"}, "values": {"mean_charges_e": {"Cs": 0.94, "Li": 0.91, "Cu": 1.7, "F": -0.75}, "mean_basin_volumes_Å3": {"Cs": 33.8, "Li": 2.8, "Cu": 7.0, "F": 15.0}}, "ground_state": {"method": "r²SCAN", "program": "our DFT code", "energy_above_hull_meV_per_atom": 0, "magnetic_order": "ferromagnetic", "kind_of_order_is_decided_in_this_method": false}, "notes_on_the_results": {"notes": ["The remaining notes are on the crystal's structure and ground state.", "The magnetic order is undecided, since the lowest states are too close to rank with confidence.", "Without a U, the gap in r²SCAN of a compound with moments on an open d shell can be several times too narrow."]}, "run_times": {"this_property": ["Our DFT code, r²SCAN single point with Bader charges (10 atoms, 252 k-points, spin-polarised): 28 s on 4 vCPUs (AMD EPYC)."]}}